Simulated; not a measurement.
{"series": "The ions of M(CO)3(NMe3), in the gas", "what_changes": "the central atom, M", "about": "These values are gathered from the members' own records, and the series may have further members that aren't given here. A pair of members is compared in the methods that have both. The methods disagree on it if two put it in opposite orders, each by more than any stated margin, and it's otherwise too close to tell if one is within that margin. Signs are counted likewise. A percentage is null where the mean size is within the margin. Agreement between methods doesn't show that they're right.", "quantities": [{"quantity": "the vertical ionisation energy, in eV", "methods_and_checks": ["Single points in PySCF, in a triple-zeta basis with diffuse functions (quadruple zeta for CCSD(T)), on ωB97X-D3(BJ) structures, with a shared spin–orbit shift and, unless the value is vertical, zero-point energy. A member may never have been made. The check that follows covers only the members that are marked as within it. On 24 measured vertical ionisation energies of transition metals' compounds (d⁰ and d¹⁰ halides and oxides, metallocenes and two carbonyls), ωB97M-V is off by a mean of 0.22 eV (2.3%), which passes the limit of 5% that was set beforehand, as do its trends."], "members": [{"member": "Fe(CO)3(NMe3)", "note": "In the reference determinant of B2GP-PLYP-D3(BJ), Fe(CO)3(NMe3) is a mixture of spins (⟨S²⟩ is 2.84, against 2.00 for a pure triplet), which makes B2GP-PLYP-D3(BJ) less sure.", "ωB97M-V": 6.66, "PBE0-D3(BJ)": 6.84, "r²SCAN-D4": 7.21, "B2GP-PLYP-D3(BJ)": 6.59}, {"member": "Ru(CO)3(NMe3)", "note": "In B2GP-PLYP-D3(BJ), Ru(CO)3(NMe3)⁺ at the neutral's structure slid away from the electronic state that it started in.", "ωB97M-V": 7.31, "PBE0-D3(BJ)": 7.45, "r²SCAN-D4": 7.54, "B2GP-PLYP-D3(BJ)": 7.86}, {"member": "Ni(CO)3(NMe3)", "note": "The double hybrid lies 1.69 eV outside the other functionals' range for this value. Either side may be wrong, as where one determinant describes a species badly.", "ωB97M-V": 7.19, "PBE0-D3(BJ)": 7.29, "r²SCAN-D4": 7.67, "B2GP-PLYP-D3(BJ)": 9.36}, {"member": "Pt(CO)3(NMe3)", "ωB97M-V": 7.95, "PBE0-D3(BJ)": 7.86, "r²SCAN-D4": 7.8, "B2GP-PLYP-D3(BJ)": 8.06}], "agreement": {"margin": 0.05, "all methods": {"on_each_member's_sign": {"agree": 4, "disagree": 0}, "on_each_pair's_order": {"agree": 4, "disagree": 2}}, "PBE0-D3(BJ) against ωB97M-V": {"on_each_member's_sign": {"agree": 4, "disagree": 0}, "on_each_pair's_order": {"agree": 6, "disagree": 0}, "mean_difference": 0.0825, "mean_absolute_difference_as_percent_of_the_mean_size": 1.8, "mean_absolute_difference_in_changes_between_members_as_percent_of_their_mean_size": 21.3}, "r²SCAN-D4 against ωB97M-V": {"on_each_member's_sign": {"agree": 4, "disagree": 0}, "on_each_pair's_order": {"agree": 5, "disagree": 1}, "mean_difference": 0.277, "mean_absolute_difference_as_percent_of_the_mean_size": 4.8, "mean_absolute_difference_in_changes_between_members_as_percent_of_their_mean_size": 58.9}, "B2GP-PLYP-D3(BJ) against ωB97M-V": {"on_each_member's_sign": {"agree": 4, "disagree": 0}, "on_each_pair's_order": {"agree": 4, "disagree": 2}, "mean_difference": 0.69, "mean_absolute_difference_as_percent_of_the_mean_size": 10.0, "mean_absolute_difference_in_changes_between_members_as_percent_of_their_mean_size": 179.4}}}, {"quantity": "the adiabatic ionisation energy, in eV", "methods_and_checks": ["Single points in PySCF, in a triple-zeta basis with diffuse functions (quadruple zeta for CCSD(T)), on ωB97X-D3(BJ) structures, with a shared spin–orbit shift and, unless the value is vertical, zero-point energy. A member may never have been made. Each ion has the lowest form that any start reached. Other isomers weren't searched for, and may lie lower. The check that follows covers only the members that are marked as within it. On 23 measured adiabatic ionisation energies of transition metals' compounds (small oxides, carbonyls, Cp compounds and three monofluorides), ωB97M-V is off by a mean of 0.22 eV (2.9%), which passes the limit of 5% that was set beforehand, as do its trends."], "members": [{"member": "Fe(CO)3(NMe3)", "note": "The methods disagree on the spin of Fe(CO)3(NMe3)⁺: the doublet is lower in r²SCAN-D4 and B2GP-PLYP-D3(BJ), by up to 0.15 eV. The relaxed Fe(CO)3(NMe3)⁺ is taken as the quartet in every method. In the reference determinant of B2GP-PLYP-D3(BJ), Fe(CO)3(NMe3) is a mixture of spins (⟨S²⟩ is 2.84, against 2.00 for a pure triplet), which makes B2GP-PLYP-D3(BJ) less sure.", "ωB97M-V": 5.93, "PBE0-D3(BJ)": 6.31, "r²SCAN-D4": 6.94, "B2GP-PLYP-D3(BJ)": 6.11}, {"member": "Ru(CO)3(NMe3)", "ωB97M-V": 6.33, "PBE0-D3(BJ)": 6.6, "r²SCAN-D4": 6.83, "B2GP-PLYP-D3(BJ)": 7.0}, {"member": "Ni(CO)3(NMe3)", "note": "The double hybrid lies 1.41 eV outside the other functionals' range for this value. Either side may be wrong, as where one determinant describes a species badly.", "ωB97M-V": 6.55, "PBE0-D3(BJ)": 6.82, "r²SCAN-D4": 7.53, "B2GP-PLYP-D3(BJ)": 8.94}, {"member": "Pt(CO)3(NMe3)", "ωB97M-V": 7.19, "PBE0-D3(BJ)": 7.28, "r²SCAN-D4": 7.37, "B2GP-PLYP-D3(BJ)": 7.42}], "agreement": {"margin": 0.05, "all methods": {"on_each_member's_sign": {"agree": 4, "disagree": 0}, "on_each_pair's_order": {"agree": 4, "disagree": 2}}, "PBE0-D3(BJ) against ωB97M-V": {"on_each_member's_sign": {"agree": 4, "disagree": 0}, "on_each_pair's_order": {"agree": 6, "disagree": 0}, "mean_difference": 0.252, "mean_absolute_difference_as_percent_of_the_mean_size": 3.9, "mean_absolute_difference_in_changes_between_members_as_percent_of_their_mean_size": 21.8}, "r²SCAN-D4 against ωB97M-V": {"on_each_member's_sign": {"agree": 4, "disagree": 0}, "on_each_pair's_order": {"agree": 4, "disagree": 2}, "mean_difference": 0.668, "mean_absolute_difference_as_percent_of_the_mean_size": 10.3, "mean_absolute_difference_in_changes_between_members_as_percent_of_their_mean_size": 74.3}, "B2GP-PLYP-D3(BJ) against ωB97M-V": {"on_each_member's_sign": {"agree": 4, "disagree": 0}, "on_each_pair's_order": {"agree": 5, "disagree": 1}, "mean_difference": 0.867, "mean_absolute_difference_as_percent_of_the_mean_size": 13.3, "mean_absolute_difference_in_changes_between_members_as_percent_of_their_mean_size": 176.7}}}, {"quantity": "the adiabatic electron affinity, in eV", "methods_and_checks": ["Single points in PySCF, in a triple-zeta basis with diffuse functions (quadruple zeta for CCSD(T)), on ωB97X-D3(BJ) structures, with a shared spin–orbit shift and, unless the value is vertical, zero-point energy. A member may never have been made. Each ion has the lowest form that any start reached. Other isomers weren't searched for, and may lie lower. The check that follows covers only the members that are marked as within it. On 36 measured adiabatic electron affinities of transition metals' compounds (mostly oxides and carbonyls, with only two halides), ωB97M-V is off by a mean of 0.20 eV (9.8%), which passes the limit of 12% that was set beforehand, as do its trends."], "members": [{"member": "Fe(CO)3(NMe3)", "note": "In the reference determinant of B2GP-PLYP-D3(BJ), Fe(CO)3(NMe3) is a mixture of spins (⟨S²⟩ is 2.84, against 2.00 for a pure triplet), which makes B2GP-PLYP-D3(BJ) less sure. In ωB97M-V, Fe(CO)3(NMe3)⁻ is a mixture of spins (⟨S²⟩ is 0.92, against 0.75 for a pure doublet), and no energy is corrected for that.", "ωB97M-V": 0.53, "PBE0-D3(BJ)": 0.71, "r²SCAN-D4": 1.1, "B2GP-PLYP-D3(BJ)": 0.4}, {"member": "Ru(CO)3(NMe3)", "ωB97M-V": 0.58, "PBE0-D3(BJ)": 0.73, "r²SCAN-D4": 0.87, "B2GP-PLYP-D3(BJ)": 0.8}, {"member": "Ni(CO)3(NMe3)", "note": "Ni(CO)3(NMe3)⁻ has 1 stretched or broken Ni–N bond (4.61 Å). Without the long bond, its pieces are C3NiO3 (Hirshfeld charge -0.94) and C3H9N (Hirshfeld charge -0.06). So this value isn't comparable with an intact ion's. In the reference determinant of B2GP-PLYP-D3(BJ), Ni(CO)3(NMe3)⁻ is a mixture of spins (⟨S²⟩ is 1.00, against 0.75 for a pure doublet), which makes B2GP-PLYP-D3(BJ) less sure.", "ωB97M-V": 0.38, "PBE0-D3(BJ)": 0.68, "r²SCAN-D4": 0.72, "B2GP-PLYP-D3(BJ)": -0.2}, {"member": "Pt(CO)3(NMe3)", "note": "Pt(CO)3(NMe3)⁻ has 1 stretched or broken Pt–N bond (4.72 Å). Without the long bond, its pieces are C3O3Pt (Hirshfeld charge -0.91) and C3H9N (Hirshfeld charge -0.09). So this value isn't comparable with an intact ion's.", "ωB97M-V": 0.94, "PBE0-D3(BJ)": 1.23, "r²SCAN-D4": 1.33, "B2GP-PLYP-D3(BJ)": 0.99}], "agreement": {"margin": 0.05, "all methods": {"on_each_member's_sign": {"agree": 3, "disagree": 1}, "on_each_pair's_order": {"agree": 3, "disagree": 1, "too_close_to_tell": 2}}, "PBE0-D3(BJ) against ωB97M-V": {"on_each_member's_sign": {"agree": 4, "disagree": 0}, "on_each_pair's_order": {"agree": 3, "disagree": 0, "too_close_to_tell": 3}, "mean_difference": 0.23, "mean_absolute_difference_as_percent_of_the_mean_size": 37.9, "mean_absolute_difference_in_changes_between_members_as_percent_of_their_mean_size": 32.4}, "r²SCAN-D4 against ωB97M-V": {"on_each_member's_sign": {"agree": 4, "disagree": 0}, "on_each_pair's_order": {"agree": 5, "disagree": 0, "too_close_to_tell": 1}, "mean_difference": 0.398, "mean_absolute_difference_as_percent_of_the_mean_size": 65.4, "mean_absolute_difference_in_changes_between_members_as_percent_of_their_mean_size": 51.4}, "B2GP-PLYP-D3(BJ) against ωB97M-V": {"on_each_member's_sign": {"agree": 3, "disagree": 1}, "on_each_pair's_order": {"agree": 5, "disagree": 0, "too_close_to_tell": 1}, "mean_difference": -0.11, "mean_absolute_difference_as_percent_of_the_mean_size": 40.3, "mean_absolute_difference_in_changes_between_members_as_percent_of_their_mean_size": 149.1}}}, {"quantity": "the peak of the total cross section for ionisation by electrons, in Å²", "methods_and_checks": ["The binary-encounter-Bethe (BEB) model, on PySCF's Hartree–Fock orbitals with its threshold moved to DFT's ionisation energy, or on G₀W₀'s levels from ωB97X-D3(BJ). Both have core potentials beyond Ne. On 1 measured peak cross section of a transition metal's compound, BEB on Hartree–Fock's levels is off by 0.30 Å² (2.0%), but that is too few to judge."], "members": [{"member": "Fe(CO)3(NMe3)", "note": "In the reference determinant of B2GP-PLYP-D3(BJ), Fe(CO)3(NMe3) is a mixture of spins (⟨S²⟩ is 2.84, against 2.00 for a pure triplet), which makes B2GP-PLYP-D3(BJ) less sure.", "BEB on Hartree–Fock's levels": 20.4, "BEB on G₀W₀'s levels": 25.2}, {"member": "Ru(CO)3(NMe3)", "BEB on Hartree–Fock's levels": 23.4, "BEB on G₀W₀'s levels": 27.6}, {"member": "Ni(CO)3(NMe3)", "BEB on Hartree–Fock's levels": 20.6, "BEB on G₀W₀'s levels": 24.7}, {"member": "Pt(CO)3(NMe3)", "BEB on Hartree–Fock's levels": 23.7, "BEB on G₀W₀'s levels": 27.8}], "agreement": {"BEB on G₀W₀'s levels against BEB on Hartree–Fock's levels": {"on_each_member's_sign": {"agree": 4, "disagree": 0}, "on_each_pair's_order": {"agree": 5, "disagree": 1}, "mean_difference": 4.3, "mean_absolute_difference_as_percent_of_the_mean_size": 19.5, "mean_absolute_difference_in_changes_between_members_as_percent_of_their_mean_size": 17.3}}}, {"quantity": "the mean static electronic polarisability, in Å³", "methods_and_checks": ["ωB97M-V without its VV10 term, in PySCF, with all electrons in x2c-TZVPPall and diffuse functions. The polarisability is the electronic part alone, from the dipole in small static fields. The check that follows covers only the members that are marked as within it. On 16 measured polarisabilities (of hydrides, halides, three metallocenes and OsO4), ωB97M-V is off by a mean of 0.31 Å³ (3.6%), which passes the limit of 6% that was set beforehand, as do its trends."], "members": [{"member": "Fe(CO)3(NMe3)", "note": "In the reference determinant of B2GP-PLYP-D3(BJ), Fe(CO)3(NMe3) is a mixture of spins (⟨S²⟩ is 2.84, against 2.00 for a pure triplet), which makes B2GP-PLYP-D3(BJ) less sure.", "ωB97M-V": 18.8}, {"member": "Ru(CO)3(NMe3)", "ωB97M-V": 19.7}, {"member": "Ni(CO)3(NMe3)", "ωB97M-V": 17.9}, {"member": "Pt(CO)3(NMe3)", "ωB97M-V": 19.6}]}]}